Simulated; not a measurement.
{"formula": "SrYAlSe4", "space_group": "P2_1/m", "property": "band gap under pressure", "method": {"name": "r²SCAN+rVV10, from cells of slightly less and more volume with the shape and atoms relaxed, at 0 K", "program": "dft", "known_error": "In our tests of r²SCAN on nine mostly stiff crystals without moments, the gap's dE/d ln V was on average 1.0 eV from the measured one and its dE/dP 7 meV per GPa, though a soft crystal's error per GPa can be many times that."}, "notes": ["The remaining notes are on the crystal's structure and ground state.", "The gap in r²SCAN+rVV10 is typically 20 to 30% too narrow, by our tests."], "caution": "Some of these results are doubtful; see the notes after them.", "values": {"gap_slope_with_pressure_meV_per_GPa": -75.4, "gap_slope_with_log_volume_eV": 3.06, "least_direct_gap_slope_with_log_volume_eV": 1.35, "hydrostatic_bulk_modulus_GPa": 40.6}, "structure": {"cell": {"a": 6.749, "b": 6.919, "c": 8.263, "beta": 107.14}, "sites": [["Sr", "2e", 0.2408, 0.25, 0.0582], ["Y", "2e", 0.2262, 0.25, 0.5558], ["Al", "2e", 0.7627, 0.25, 0.681], ["Se", "2e", 0.553, 0.25, 0.401], ["Se", "2e", 0.5646, 0.25, 0.87], ["Se", "4f", 0.0067, 0.5068, 0.7316]], "relaxed_in": "r²SCAN+rVV10", "starting_structure": "a calculated one from the Alexandria database"}, "ground_state": {"method": "r²SCAN+rVV10", "program": "dft", "energy_above_hull_meV_per_atom": 72, "band_gap_eV": 1.63, "magnetic_order": "none"}, "notes_on_the_results": {"notes": ["With 2% less and more volume (steps of 0.02 in ln V), and the shape and atoms relaxed, the pressure changes by +0.86 and −0.77 GPa, which is a bulk modulus of 40.6 GPa. Each 1% of volume changes a by 0.27%, b by 0.47% and c by 0.24%, and the angles too.", "The r²SCAN+rVV10 gap changes by −64 meV when squeezed and by +58 meV when stretched, so dE/d ln V is 3.06 eV and dE/dP is −75.4 meV per GPa.", "The least direct gap changes by −30 meV when squeezed and by +24 meV when stretched, so its dE/d ln V is 1.35 eV and its dE/dP is −33.3 meV per GPa.", "Its elastic constants didn't settle whether the structure is mechanically stable, and these results are for it with its symmetry kept."]}, "run_times": {"this_property": ["r²SCAN+rVV10 relaxation in a fixed cell, 7 runs (14 atoms, 120 k-points): from 18 s (4 steps) to 35 s (5 steps) on 16 vCPUs (AMD EPYC), summing to 3.1 min.", "r²SCAN+rVV10 single point with band energies, 3 runs (14 atoms, 24 k-points, bands at 50 k-points): 9 to 11 s each on 16 vCPUs, summing to 31 s.", "Together these used 58 vCPU-minutes."]}}